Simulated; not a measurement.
{"formula": "IrPTe", "space_group": "Pbca", "property": "large polarons", "method": {"name": "r²SCAN, by Fröhlich's model and Feynman's solution of it, from the band masses, the Born charges and the vibrations at Γ", "program": "dft", "known_error": "In our tests on six simple semiconductors and halides, the electrons' coupling lay within 20% of the value that follows from measurements in five (listed by Devreese, arXiv:cond-mat/0004497) and was half of it in CuCl (whose measured phonon we took from memory), and holes, edges of d or f bands and compounds of Pb, Bi or Po weren't tested."}, "notes": ["Spin–orbit coupling is left out. Where an edge is made of the levels of Ir or Te, other than s levels, it can change that carrier's mass severalfold, and the other values change with the mass.", "Masses are in electron masses, at the polar phonons' energy from each band edge, and α is the Fröhlich coupling. The model leaves out short-range forces, which can trap a carrier whatever its α.", "Here k is in the reciprocal vectors of the cell that is given.", "The remaining notes are on the crystal's structure and ground state.", "A real form can lie above another if it is made at high pressure or temperature. DFT can also misrank two forms, as r²SCAN puts rutile above anatase, and hcp Co above bcc."], "caution": "Some of these results are doubtful; see the notes after them.", "structure": {"cell": {"a": 6.069, "b": 6.089, "c": 12.305}, "sites": [["Ir", "8c", 0.0209, 0.174, 0.1418], ["P", "8c", 0.123, 0.5455, 0.1898], ["Te", "8c", 0.1197, 0.2112, 0.9271]], "relaxed_in": "r²SCAN", "starting_structure": "a calculated one from the Materials Project"}, "values": {"electron_frohlich_coupling": 0.162, "electron_polaron_binding_meV": 5.8, "electron_polaron_mass_m_e": 0.48, "hole_frohlich_coupling": null, "hole_polaron_binding_meV": null, "hole_polaron_mass_m_e": null, "mean_longitudinal_polar_phonon_meV": 35}, "ground_state": {"method": "r²SCAN", "program": "dft", "energy_above_hull_meV_per_atom": 36, "magnetic_order": "none"}, "notes_on_the_results": {"notes": ["ε∞ is 17.37 and ε₀ is 21.6, and 1/ε∞ − 1/ε₀, as a mean over directions, is 0.0113. The longitudinal polar modes that screen most lie between 22 and 50 meV.", "Electrons, at a point near k = (0.33, 0, 0): the conductivity mass is 0.47, and α uses ⟨√m⟩² = 0.51. Summed over the polar modes, α is 0.16, and with a mean phonon of 35 meV the length √(ħ/2mω) is 14.6 Å. The polaron is bound by 5.8 meV, and its mass is 0.48. By direction and band, the masses run from about 0.27 to 0.83 or more, so one mass stands for them only roughly.", "Holes, at a point near k = (0.46, 0, 0): the conductivity mass is 0.62, and α uses ⟨√m⟩² = 0.64. Summed over the polar modes, α is 0.18, and with a mean phonon of 35 meV the length √(ħ/2mω) is 12.9 Å. The polaron is bound by 6.4 meV, and its mass is 0.64. None of these numbers for the holes counts as a value, since in r²SCAN another valley at Γ, or a flat stretch of the band, lies within 0.05 eV of their edge, and the model leaves that out.", "With so narrow a calculated gap, ε∞ and a light band's mass can be far off, and the polarons' values with them.", "The remaining notes are on the crystal's structure and ground state.", "Another structure of this formula, one built by analogy with a form of IrAsTe, in space group P2_13, lies 28 meV per atom below the crystal.", "Without spin–orbit coupling, a narrow gap in r²SCAN of a compound of Sb, Te, Hg or Tl can be too wide as well as too narrow."]}, "run_times": {"this_property": ["r²SCAN DFPT Γ-point phonons, permittivity and Born charges with their ground state (24 atoms, 48 k-points, further k-points of its own for the field's response): 3.3 min on 16 vCPUs (AMD EPYC).", "r²SCAN single point with band energies, 5 runs (24 atoms, 24 k-points): from 9 s (bands at 17 k-points) to 59 s (bands at 99 k-points) on 16 vCPUs (Intel Xeon), summing to 2.0 min.", "r²SCAN single point with band energies, 2 runs (24 atoms, 24 k-points, bands at 1 k-point): 14 s each on 4 vCPUs (Intel Xeon).", "Together these used 87 vCPU-minutes."]}}